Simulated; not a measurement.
{"formula": "Mg2Ni3Al", "space_group": "R-3m", "property": "electron–phonon coupling and superconductivity", "method": {"name": "Harmonic phonons and their coupling to the electrons by linear response in r²SCAN, without spin–orbit coupling, and then the isotropic Eliashberg equations, with an assumed μ* of 0.13, the conventional value (arXiv:cond-mat/9604124), which we take at the phonons' root mean square energy", "program": "dft", "known_error": "In our tests on 39 superconductors it gave 0.3 to 5.5 times the measured transition temperature, and typically 1.3 times, on 20 its λ was typically 1.5 times the value inferred from experiment, and a few metals that hardly superconduct, or don't, got transitions of up to 12 K."}, "notes": ["The mesh of phonons stands for a supercell 11 Å wide. The electrons' smearing of 0.4 eV, with which the phonons were calculated, can hide a weak charge-density wave. For the sums over the Fermi surface, the phonons and their coupling were interpolated onto a much denser mesh.", "With an eighth of the points on the mesh for the Fermi surface, λ comes out within 1%. The full mesh's density of states is within 3% of the converged one. The phonons' own mesh wasn't refined. At q = (0, 0, 1.5) and q = (0.5, 0, 0.5) in the reciprocal axes of the cell that is given, where a distortion would double the primitive cell, the phonons are merely interpolated, so an instability there could be missed.", "A transition temperature of zero means that none was found down to 0.1 K."], "caution": "The crystal's structure or ground state is in some doubt; see the notes after the results.", "values": {"electron_phonon_coupling_lambda": 0.13, "lambda_by_the_element_that_moves": {"Mg": 0.03, "Ni": 0.08, "Al": 0.01}, "three_lowest_branches_share_of_lambda_percent": 24, "most_strongly_coupled_share_of_the_zone_that_gives_half_of_lambda_percent": 44, "superconducting_temperature_K": 0.0, "superconducting_temperature_at_other_mu_star_K": {"0.10": 0, "0.16": 0}, "superconducting_temperature_anisotropic_K": 0.0, "sommerfeld_coefficient_with_phonon_enhancement_mJ_per_K2_per_mol_of_formula_units": 5.4, "states_of_both_spins_at_fermi_level_per_eV_per_atom": 0.33, "plasma_energy_eV": 4.0, "root_mean_square_fermi_speed_1e6_m_per_s": 0.49, "coupling_weighted_logarithmic_mean_phonon_energy_meV": 22, "coupling_weighted_root_mean_square_phonon_energy_meV": 25, "lambda_times_mean_square_phonon_energy_meV2": 82, "phonon_energy_below_which_half_of_lambda_lies_meV": 22, "highest_phonon_energy_meV": 54}, "structure": {"cell": {"a": 4.979, "c": 11.367}, "sites": [["Mg", "6c", 0, 0, 0.3768], ["Ni", "9d", 0.5, 0, 0.5], ["Al", "3a", 0, 0, 0]], "relaxed_in": "r²SCAN", "starting_structure": "a calculated one from the Alexandria database"}, "ground_state": {"method": "r²SCAN", "program": "dft", "energy_above_hull_meV_per_atom": 6, "magnetic_order": "none"}, "notes_on_the_results": {"notes": ["The remaining notes are on the crystal's structure and ground state.", "The crystal lies 6 meV per atom above another structure of this formula, one from OQMD in space group P6_3/mmc."]}, "run_times": {"this_property": ["r²SCAN single point, 2 runs (6 atoms): 4 s (5×5×5 k-mesh) and 9 s (11×11×11 k-mesh) on 4 vCPUs (Intel Xeon).", "r²SCAN relaxation (6 atoms, 8×8×8 k-mesh, 3 steps): 9 s on 4 vCPUs (Intel Xeon).", "r²SCAN DFPT electron–phonon coupling with its ground state, Boltzmann resistivity and Eliashberg equations (6 atoms, 432 k-points, 16-point q-mesh, 8,192-point fine k- and q-mesh): 18 min on 60 vCPUs (Intel Xeon).", "Together these used 18 vCPU-hours."]}}